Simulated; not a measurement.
{"formula": "La3AlCrS7", "space_group": "P2_1", "property": "band gap", "method": {"name": "HSE06, without phonons or spin–orbit coupling", "program": "dft", "known_error": "In our tests on 44 magnetic insulators of 3d metals, HSE06 missed the measured gap, mostly an edge of absorption, by 0.7 eV on average, and was usually too wide."}, "notes": ["The least direct gap is taken within one spin.", "HSE06's band edges were sought on its k-mesh, at points where the ground state's bands lie at or near their edges, and where its own levels pointed to a narrower gap. So a place that symmetry doesn't fix is usually taken from those bands, and is only rough.", "HSE06 can open a false gap in a magnetic chalcogenide, pnictide or intermetallic compound of V, Cr, Fe, Co or Ni that is really a metal, or make a real gap far too wide: in one of our tests three times the measured one.", "Coordinates of k are in the reciprocal axes of the conventional cell.", "The remaining notes are on the crystal's structure and ground state.", "r²SCAN can choose the wrong magnetic order, or give one to a crystal that really has none."], "caution": "The crystal's structure or ground state is in some doubt; see the notes after the results.", "values": {"band_gap_eV": 2.07, "gap_type": "indirect", "valence_top_at": "near k = (0, 0.44, 0)", "conduction_bottom_at": "Γ", "least_direct_gap_eV": 2.12, "least_direct_gap_at": "Γ"}, "structure": {"cell": {"a": 10.283, "b": 6.082, "c": 17.649, "beta": 90.1}, "sites": [["La", "2a", 0.0046, 0, 0.131], ["La", "2a", 0.0548, 0.4975, 0.3178], ["La", "2a", 0.2017, 0.4884, 0.5634], ["La", "2a", 0.3012, 0.9906, 0.9368], ["La", "2a", 0.4429, 0.9922, 0.1811], ["La", "2a", 0.4902, 0.4922, 0.3674], ["Al", "2a", 0.2483, 0.9126, 0.4178], ["Al", "2a", 0.2502, 0.4144, 0.0836], ["Cr", "2a", 0.2493, 0.2779, 0.7512], ["Cr", "2a", 0.2503, 0.7775, 0.7497], ["S", "2a", 0.0598, 0.4958, 0.7077], ["S", "2a", 0.0611, 0.7654, 0.4606], ["S", "2a", 0.0922, 0.9951, 0.8248], ["S", "2a", 0.0972, 0.2673, 0.0074], ["S", "2a", 0.218, 0.2694, 0.1996], ["S", "2a", 0.2233, 0.0322, 0.6392], ["S", "2a", 0.2473, 0.2773, 0.4169], ["S", "2a", 0.2471, 0.7785, 0.0834], ["S", "2a", 0.2801, 0.5316, 0.8617], ["S", "2a", 0.2818, 0.7684, 0.3022], ["S", "2a", 0.4057, 0.7684, 0.4911], ["S", "2a", 0.4098, 0.5579, 0.6786], ["S", "2a", 0.4379, 0.0584, 0.7941], ["S", "2a", 0.4391, 0.2697, 0.0425]], "relaxed_in": "r²SCAN", "starting_structure": "a calculated one from the Materials Project"}, "ground_state": {"method": "r²SCAN", "program": "dft", "energy_above_hull_meV_per_atom": 0, "band_gap_eV": 0.7, "magnetic_order": "ferrimagnetic", "kind_of_order_is_decided_in_this_method": false}, "notes_on_the_results": {"notes": ["Both edges belong to the spin of the positive moments.", "The remaining notes are on the crystal's structure and ground state.", "The crystal's relaxation began in space group P6_3 with 24 atoms in the primitive cell, and didn't keep that symmetry.", "The magnetic order is undecided, since the states that were compared may fill their orbitals differently. Its opposed Cr moments are equal, as in an antiferromagnet, and it counts as ferrimagnetic only because no symmetry relates their sites.", "Against the structure on which the magnetic orders were first compared, the lowest one's relaxation shifts atoms by up to 0.22 Å."]}, "run_times": {"this_property": ["HSE06 single point with band energies (48 atoms, 6 k-points, bands at 5 k-points, spin-polarised): 12 min on 32 vCPUs (Intel Xeon).", "PBEsol+U single point (48 atoms, 4 k-points, spin-polarised): 91 s on 4 vCPUs (Intel Xeon).", "PBEsol+U single point (48 atoms, 4 k-points, spin-polarised): 65 s on 16 vCPUs (Intel Xeon).", "PBEsol+U search for the lowest filling of the orbitals (48 atoms, 4 k-points, spin-polarised, light settings): 3.0 min on 16 vCPUs (Intel Xeon).", "HSE06 single point with band energies (48 atoms, 6 k-points, bands at 5 k-points, spin-polarised): 72 min on 32 vCPUs (Intel Xeon).", "Together these used 46 vCPU-hours."]}}